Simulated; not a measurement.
{"material": "amorphous SiO₂/largely crystalline HfO₂ with an oxide layer of 50% Ga and 50% Tc", "family": "dipole layers between amorphous silica and largely crystalline hafnia", "design": {"dopant": "Ga", "codopant": "Tc", "share": 50}, "added_cations_1e14_per_cm2": {"Ga": 3.63, "Tc": 3.63}, "method": "Learned potentials made this structure. NEP89 quenched the two films, and PET-MAD relaxed them, and then, with every mass set to 25 u, melted the middle of the stack at 5000 K, held it at 3200 K for 4.5 ps, cooled it to 1400 K in 9 ps and then to 100 K, and relaxed it. r²SCAN at 500 eV (PAW, Γ point, dipole correction) then relaxed it for up to 12 steps, towards 0.12 eV/Å. Atoms tagged 0 stayed where the potentials put them, and those tagged 2 moved as one body. The undoped stacks' and crystalline oxides' values were calculated beforehand in the DFT code, with the same PAW files. A threshold shift is the vacuum step of a blank, which is the same stack with a layer of HfO₂, less this stack's. In trials with Tc alone, no chain of bonds joined the silica to the hafnia in 8 of 11 cells. The shift of such a cell is that of two separate faces with the oxide between them, and not of a bonded gate stack.", "check_against_measurements": "This method missed its check: for six elements, differences between mean shifts were 0.32 V off, where 0.25 was allowed and predicting no change gives 0.44. That supports a large change's direction, and not its size. The other quantities are unchecked. No measured shift was compared for Ga. No measured shift was compared for Tc.", "limits": "There is no silicon channel, gate metal or fixed charge, and the layer was put at the interface by hand. The potentials have no explicit long-range electrostatics. PET-MAD's energies favour large dipoles more than r²SCAN's do, so it probably exaggerates differences between layers. The slab's free faces can set its gap. The melt's height is fixed by an assumed volume for each oxide, which the added thickness mostly repeats.", "note": "This is one small glass. Its step scatters from glass to glass by 0.6 to 1.2 V, depending on the layer, so only the mean of many is a prediction. A state's shares are as the DFT code divides it among the atoms, and another division would give other shares.", "zero_of_the_shifts": "The blank only adds HfO₂ to HfO₂, which should shift nothing, yet its vacuum step lies 0.26 ± 0.05 V from that of the stack with no layer, for an unknown cause. So the zero of these shifts is unsure by about that much, and those from the blank were mostly more negative than the measured ones. This layer's mean shift is negative from the blank and positive from the stack with no layer, so the calculation doesn't show which way it moves a threshold.", "threshold_shift_of_all_cells_V": {"mean": -0.066, "standard_error": 0.079, "cells": 108, "mean_from_the_stack_with_no_layer": 0.228}, "r2SCAN": {"vacuum_step_hafnia_less_silica_eV": -0.8, "slab_gap_eV": 0.953, "highest_filled_state_shares": {"O": 0.94, "Si": 0.0, "Hf": 0.05, "Ga": 0.0, "Tc": 0.0}, "lowest_empty_state_shares": {"O": 0.48, "Si": 0.0, "Hf": 0.02, "Ga": 0.01, "Tc": 0.49}, "threshold_shift_V": -0.467, "largest_force_left_eV_per_angstrom": 0.381, "dopants": {"Ga": {"effective_coordination_number": 4.01, "oxygen_bond_angstrom": 1.868, "share_of_its_oxygens_on_Si": 0.24, "share_of_its_oxygens_on_Hf": 0.65}, "Tc": {"effective_coordination_number": 4.17, "oxygen_bond_angstrom": 1.736, "share_of_its_oxygens_on_Si": 0.0, "share_of_its_oxygens_on_Hf": 0.59}}, "Si_O_Si_bridges": 43, "oxygens_on_one_Si": 10, "O_O_bonds": 0}, "structure_from_the_learned_potentials": {"cell_angstrom": [10.5, 10.5, 31.0], "elements": "O O Si O O O O O O Si Si O Si Si Si O O O Si O O O Si O O O Si Si O O Si O O O Si O Si O O Si O O O O O Si O Si O Si Si O O Si Si Si O O O O O Si O O O O Si Si O O O O Hf O O Hf Hf O O Hf O O O Hf O O O O O O O O O Hf O O O Hf Hf O O Hf O Hf O O Hf O Hf O Hf O O O Hf O Hf Hf O O O O O Hf Hf O Hf Hf Hf Hf O O O O O O Hf O O O O Hf O O O O Ga Tc O O O O O O O Ga O O O O Tc O O O Ga Tc Tc O O Ga O O", "tags": "0111101110000010111110111110000101101110001000100110001101101110110101012112212111112221121122221122211112222121211112222211211211111122112222221111111111111111111111111111", "positions_angstrom": [[4.499, 5.243, 8.31], [1.932, 2.481, 9.979], [4.646, 3.564, 12.185], [0.634, 6.14, 17.01], [2.412, 6.698, 12.244], [5.368, 9.921, 8.14], [1.969, 3.352, 17.898], [9.286, 10.056, 11.608], [0.346, 2.174, 12.021], [0.792, 3.009, 8.96], [7.914, 2.068, 6.686], [8.447, 5.785, 8.819], [2.76, 0.124, 5.946], [0.438, 2.083, 6.176], [9.212, 6.507, 10.054], [2.792, 8.955, 5.532], [0.769, 4.818, 12.651], [9.479, 8.119, 9.823], [9.464, 2.742, 11.286], [8.252, 6.443, 11.394], [1.214, 9.241, 10.774], [0.823, 3.657, 5.791], [3.883, 7.35, 12.034], [5.954, 0.933, 10.134], [10.175, 7.866, 12.414], [8.173, 1.804, 11.045], [1.939, 2.193, 11.58], [3.788, 9.513, 8.333], [1.086, 4.467, 8.242], [6.609, 2.054, 5.681], [2.963, 7.455, 6.363], [4.41, 6.862, 10.548], [4.731, 3.863, 6.056], [5.684, 2.325, 12.244], [4.079, 5.388, 9.896], [4.02, 1.155, 5.527], [1.453, 5.636, 11.453], [0.207, 6.007, 10.433], [5.051, 7.115, 13.126], [8.201, 5.135, 7.362], [9.337, 1.757, 5.933], [6.716, 5.608, 6.793], [9.002, 0.002, 14.244], [8.079, 3.522, 7.39], [2.84, 0.066, 7.565], [6.01, 0.874, 8.555], [4.923, 4.293, 10.759], [5.057, 2.26, 6.213], [9.622, 5.495, 6.592], [8.328, 9.996, 12.913], [6.693, 1.361, 11.483], [3.342, 8.028, 7.84], [1.396, 0.926, 5.485], [5.08, 5.308, 6.781], [2.671, 9.812, 11.199], [8.769, 7.131, 12.772], [7.493, 1.018, 7.876], [2.504, 0.729, 11.901], [5.108, 4.389, 13.489], [1.676, 6.366, 6.38], [2.528, 5.096, 10.312], [5.594, 0.382, 15.866], [9.92, 3.178, 9.796], [4.261, 6.503, 5.982], [3.523, 9.814, 9.864], [9.077, 9.681, 18.291], [0.707, 5.04, 6.729], [10.214, 8.841, 11.088], [0.707, 1.94, 7.758], [3.061, 3.138, 12.301], [5.08, 1.998, 7.826], [6.902, 0.136, 12.521], [9.041, 4.584, 23.976], [3.731, 2.182, 19.809], [7.145, 4.445, 19.932], [3.789, 1.998, 25.081], [7.289, 1.998, 25.083], [5.726, 2.865, 18.56], [5.538, 5.947, 25.456], [2.01, 8.773, 20.142], [2.09, 4.807, 21.694], [0.332, 4.809, 19.824], [5.839, 2.314, 21.226], [9.135, 3.589, 20.333], [0.285, 8.721, 23.7], [9.042, 3.142, 25.505], [3.789, 8.72, 23.697], [3.687, 7.581, 19.75], [8.326, 1.794, 19.495], [3.793, 5.998, 23.497], [5.24, 4.667, 21.779], [10.486, 7.762, 20.267], [7.283, 8.719, 23.698], [9.034, 9.833, 23.983], [7.287, 6.0, 23.497], [9.034, 0.698, 25.455], [2.045, 10.092, 21.85], [0.38, 6.111, 21.38], [5.537, 9.836, 23.986], [7.293, 3.47, 23.689], [2.038, 3.14, 25.499], [0.306, 1.007, 21.444], [5.525, 10.218, 21.856], [2.035, 3.498, 20.068], [9.034, 10.1, 21.528], [0.289, 6.001, 23.496], [5.542, 4.586, 23.974], [5.538, 0.702, 25.462], [0.286, 7.243, 25.086], [7.369, 8.216, 20.174], [3.787, 7.244, 25.086], [1.708, 8.51, 18.028], [9.033, 8.388, 25.51], [5.274, 7.517, 21.747], [9.011, 10.254, 16.265], [6.269, 0.163, 19.552], [5.48, 8.731, 20.218], [0.287, 1.997, 25.08], [2.037, 5.944, 25.452], [3.791, 3.468, 23.687], [2.037, 0.698, 25.453], [0.285, 0.75, 23.496], [4.539, 0.365, 17.097], [7.377, 0.852, 21.184], [7.284, 7.244, 25.087], [0.616, 10.41, 19.766], [9.683, 4.374, 13.929], [2.037, 9.832, 23.981], [6.054, 3.758, 15.08], [3.839, 6.286, 21.36], [2.027, 2.15, 21.617], [6.82, 7.602, 15.5], [9.078, 2.218, 21.802], [4.031, 4.756, 19.684], [3.795, 0.75, 23.498], [2.037, 8.387, 25.508], [3.708, 0.868, 21.425], [2.257, 1.528, 15.783], [7.284, 0.75, 23.499], [0.289, 3.47, 23.685], [5.534, 8.391, 25.515], [2.041, 4.584, 23.974], [9.038, 5.946, 25.454], [5.54, 3.144, 25.5], [5.707, 7.688, 18.068], [2.051, 7.352, 21.622], [5.884, 8.407, 13.998], [1.133, 7.692, 16.603], [7.73, 8.407, 13.156], [5.891, 5.198, 16.644], [5.148, 9.83, 14.718], [3.496, 3.929, 15.696], [3.559, 8.928, 12.194], [5.626, 1.908, 15.292], [9.221, 4.937, 21.826], [4.92, 1.079, 18.679], [2.385, 7.563, 15.493], [7.087, 0.006, 16.376], [8.157, 6.518, 17.685], [0.664, 3.754, 15.301], [2.068, 3.135, 16.169], [8.968, 6.201, 14.037], [10.0, 1.291, 16.913], [7.968, 3.779, 14.883], [9.022, 8.811, 19.93], [6.644, 6.748, 17.006], [5.535, 3.754, 20.126], [0.283, 2.381, 19.794], [3.69, 10.085, 19.873], [9.846, 0.922, 18.687], [10.28, 8.588, 15.907], [8.843, 3.832, 12.264]]}, "structure_after_r2SCAN": {"cell_angstrom": [10.5, 10.5, 31.0], "elements": "O O Si O O O O O O Si Si O Si Si Si O O O Si O O O Si O O O Si Si O O Si O O O Si O Si O O Si O O O O O Si O Si O Si Si O O Si Si Si O O O O O Si O O O O Si Si O O O O Hf O O Hf Hf O O Hf O O O Hf O O O O O O O O O Hf O O O Hf Hf O O Hf O Hf O O Hf O Hf O Hf O O O Hf O Hf Hf O O O O O Hf Hf O Hf Hf Hf Hf O O O O O O Hf O O O O Hf O O O O Ga Tc O O O O O O O Ga O O O O Tc O O O Ga Tc Tc O O Ga O O", "tags": "0111101110000010111110111110000101101110001000100110001101101110110101012112212111112221121122221122211112222121211112222211211211111122112222221111111111111111111111111111", "positions_angstrom": [[4.499, 5.243, 8.31], [1.938, 2.452, 9.961], [4.675, 3.538, 12.204], [0.724, 5.817, 16.197], [2.394, 6.683, 12.225], [5.368, 9.921, 8.14], [1.901, 2.883, 17.907], [9.294, 9.976, 11.67], [0.384, 2.134, 12.013], [0.792, 3.009, 8.96], [7.914, 2.068, 6.686], [8.447, 5.785, 8.819], [2.76, 0.124, 5.946], [0.438, 2.083, 6.176], [9.213, 6.451, 10.079], [2.792, 8.955, 5.532], [0.85, 4.754, 12.714], [9.512, 8.054, 9.868], [9.5, 2.707, 11.303], [8.236, 6.381, 11.406], [1.227, 9.169, 10.83], [0.823, 3.657, 5.791], [3.872, 7.303, 11.997], [5.96, 0.981, 10.136], [10.168, 7.775, 12.45], [8.214, 1.757, 11.1], [1.971, 2.147, 11.557], [3.788, 9.513, 8.333], [1.086, 4.467, 8.242], [6.609, 2.054, 5.681], [2.963, 7.455, 6.363], [4.374, 6.848, 10.499], [4.731, 3.863, 6.056], [5.773, 2.331, 12.306], [4.081, 5.353, 9.895], [4.02, 1.155, 5.527], [1.464, 5.576, 11.472], [0.185, 5.899, 10.485], [5.044, 6.978, 13.05], [8.201, 5.135, 7.362], [9.337, 1.757, 5.933], [6.716, 5.608, 6.793], [8.919, -0.102, 14.294], [8.079, 3.522, 7.39], [2.84, 0.066, 7.565], [6.01, 0.874, 8.555], [4.949, 4.29, 10.788], [5.057, 2.26, 6.213], [9.622, 5.495, 6.592], [8.289, 9.907, 12.936], [6.721, 1.328, 11.496], [3.342, 8.028, 7.84], [1.396, 0.926, 5.485], [5.08, 5.308, 6.781], [2.683, 9.762, 11.211], [8.764, 7.032, 12.795], [7.493, 1.018, 7.876], [2.512, 0.681, 11.898], [5.073, 4.311, 13.559], [1.676, 6.366, 6.38], [2.536, 5.042, 10.327], [5.595, 0.115, 15.898], [9.923, 3.15, 9.805], [4.261, 6.503, 5.982], [3.512, 9.797, 9.864], [9.073, 9.204, 18.242], [0.707, 5.04, 6.729], [10.227, 8.771, 11.144], [0.707, 1.94, 7.758], [3.108, 3.071, 12.269], [5.08, 1.998, 7.826], [6.886, 0.055, 12.483], [8.984, 4.043, 24.003], [3.678, 1.661, 19.884], [7.145, 4.035, 19.926], [3.732, 1.456, 25.109], [7.232, 1.457, 25.111], [5.658, 2.384, 18.642], [5.481, 5.405, 25.484], [1.932, 8.222, 20.137], [2.044, 4.284, 21.706], [0.281, 4.295, 19.843], [5.918, 1.884, 21.243], [9.095, 3.073, 20.357], [0.228, 8.18, 23.727], [8.985, 2.601, 25.533], [3.732, 8.179, 23.724], [3.622, 7.058, 19.755], [8.288, 1.275, 19.534], [3.736, 5.457, 23.525], [5.199, 4.17, 21.808], [10.411, 7.247, 20.299], [7.226, 8.178, 23.726], [8.976, 9.292, 24.01], [7.23, 5.459, 23.525], [8.977, 0.157, 25.483], [1.99, 9.538, 21.86], [0.319, 5.584, 21.409], [5.48, 9.295, 24.013], [7.236, 2.929, 23.717], [1.981, 2.598, 25.527], [0.236, 0.478, 21.484], [5.451, 9.708, 21.866], [1.996, 2.966, 20.104], [8.979, 9.565, 21.514], [0.232, 5.46, 23.524], [5.484, 4.045, 24.002], [5.481, 0.16, 25.49], [0.229, 6.702, 25.113], [7.307, 7.75, 20.094], [3.73, 6.703, 25.113], [1.552, 7.824, 18.008], [8.976, 7.847, 25.538], [5.234, 6.999, 21.745], [8.972, 9.964, 16.273], [6.192, -0.305, 19.579], [5.415, 8.222, 20.226], [0.23, 1.456, 25.107], [1.98, 5.403, 25.48], [3.734, 2.927, 23.715], [1.98, 0.156, 25.48], [0.228, 0.208, 23.524], [4.474, 0.074, 17.066], [7.335, 0.328, 21.222], [7.227, 6.703, 25.114], [0.569, 9.887, 19.781], [9.762, 4.29, 13.97], [1.98, 9.29, 24.008], [6.129, 3.48, 14.999], [3.79, 5.773, 21.389], [1.957, 1.617, 21.664], [6.679, 7.263, 15.46], [9.031, 1.683, 21.838], [4.052, 4.262, 19.703], [3.738, 0.208, 23.526], [1.98, 7.846, 25.536], [3.604, 0.31, 21.463], [2.116, 1.008, 15.804], [7.228, 0.209, 23.527], [0.232, 2.928, 23.713], [5.477, 7.85, 25.542], [1.984, 4.042, 24.002], [8.98, 5.405, 25.482], [5.483, 2.603, 25.528], [5.605, 7.244, 18.043], [1.991, 6.829, 21.63], [5.874, 8.227, 13.97], [1.197, 7.435, 16.358], [7.72, 8.308, 13.186], [5.905, 4.796, 16.634], [5.152, 9.65, 14.679], [3.359, 3.396, 15.642], [3.593, 8.883, 12.189], [5.738, 1.65, 15.376], [9.177, 4.396, 21.851], [4.801, 0.556, 18.738], [2.559, 7.685, 15.425], [7.036, -0.391, 16.445], [8.112, 6.24, 17.615], [0.564, 3.247, 15.282], [1.952, 2.624, 16.173], [8.97, 6.102, 14.056], [9.932, 0.968, 16.992], [8.027, 3.618, 14.844], [8.98, 8.32, 19.885], [6.586, 6.39, 16.954], [5.573, 3.292, 20.16], [0.249, 1.862, 19.841], [3.621, 9.574, 19.845], [9.822, 0.44, 18.733], [10.377, 8.438, 15.78], [8.92, 3.817, 12.284]]}, "run_times": ["melt and quench of 2 cells with the learned potential PET-MAD, 64 runs (172 atoms): 3,094 to 6,171 s each on 4 vCPUs (AMD EPYC, Intel Xeon).", "r²SCAN relaxation, 128 runs (172 atoms): 133 to 1,219 s each on 16 vCPUs (AMD EPYC, Intel Xeon).", "HSE06 single point, 4 runs (172 atoms): 680 to 1,584 s each on 16 vCPUs (AMD EPYC, Intel Xeon)."]}